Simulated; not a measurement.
{"property": "adsorption energy", "adsorbate": "aniline", "adsorbate_name": "aniline", "adsorbate_formula": "C6H7N", "surface": "bare Ta(110)", "series": ["Adsorption of aniline on the close-packed faces of bare metals, changing the metal"], "definition": "The energy of the slab with one adsorbate, less those of the relaxed clean slab and the free adsorbate, so that a negative one means binding. It has no zero-point, thermal or spin–orbit term.", "method": "Plane-wave PAW DFT in our DFT code, with a dipole correction and Gaussian smearing of 0.2 eV, extrapolated to none. r²SCAN+rVV10 relaxed the slabs at a cutoff of 570 eV with a shifted 3×3 mesh. rev-vdW-DF2 and vdW-DF2 each relaxed the lowest structure and its references again, with no search of its own (so a looser form may be lower in it) and with the slab scaled to its own lattice, at 510 eV (570 for vdW-DF2). VASP 6.6.1 repeated the main single points at 600 eV, from two starts of the spins and with a free moment. In at least one of VASP's single points the second start didn't finish, so the first was taken. The free adsorbate is in a box, at Γ with 0.01 eV of smearing, relaxed from a conformer that the learned potential OrbMol chose. Our DFT code's cutoffs are the middle of a smooth edge, and its single points have its search for lower electronic states. The slab's runs have no spin.", "slab": "The slab was cut from the bulk crystal, with 4 atomic layers. The lowest 2 are held at the bulk's places. Its cell has 64 Ta, and one adsorbate on one side, which is 0.81 per nm².", "search": "The learned potential PET-MAD with D3 and another learned potential proposed poses from 240 starts and 64 further moves. DFT took a few steps in 10 trials, and went on to relax 3. The search was for the whole molecule, and didn't look for its reactions, whose products may lie much lower. Starts were put in contact, so a barrier may lie between the gas and a structure here.", "known_errors": "Against 16 measured energies of NH₃ and small organic molecules on Cu, Ag, Au and Pt, r²SCAN+rVV10 failed our check. It missed them by 0.22 eV on average (31% of their mean), always binding too strongly, and changes between like cases by 0.22 eV (42%). The other methods' errors in the energies were 11% in rev-vdW-DF2, 34% in vdW-DF2 and 55% in RPBE (4 cases). Against the RPA on its own structures, on Cu, Ru, Mo and TiN, r²SCAN+rVV10 bound molecules more strongly by 0.42 eV on average (44%, in 38 cases), and atoms and radicals by 0.45 eV (12%, in 17). rev-vdW-DF2 did so by 21% and 13%. In 70 random cases, two searches that were at least as thorough as this one differed by over 0.05 eV in five (by up to 1.2 eV, or about 50%), and in a sixth only one of them found a minimum with the molecule whole. So a lower structure is missed in a few per cent or more. In 25 cases, 1.3 to 2 times the area moved the energy by 0.02 eV on average (1%), and 0.19 at most. On ten metallic faces two more held layers moved CO's and O's energies by 0.06 eV on average (2%), and by 0.13 at most.", "adsorption_energy_eV": {"r²SCAN+rVV10": -3.91, "rev-vdW-DF2": -3.17, "vdW-DF2": -1.11, "r²SCAN+rVV10 in VASP": -3.94}, "agreement": "The 3 functionals agree on the sign. They span 2.80 eV, or 72% of r²SCAN+rVV10's value.", "log10_of_the_desorption_rate_per_s": {"about": "Only an estimate, which takes the binding energy for the barrier. Its prefactor of 1e16 per second is assumed, and could be off by two or three powers of ten. Each 0.1 eV of error in the energy is about another, and r²SCAN+rVV10 mostly binds too strongly, so the true rate is probably higher, and may lie outside the range. A reaction may come first.", "150 °C": {"r²SCAN+rVV10": -31, "range_over_the_functionals": [-31, 3]}, "300 °C": {"r²SCAN+rVV10": -18, "range_over_the_functionals": [-18, 6]}}, "in_r²SCAN+rVV10": {"geometry": {"about": "A bond here is a distance within 0.4 Å of the sum of two covalent radii, or 0.3 Å with H.", "binding": "5 of its C are each bonded to 2 Ta of the surface; its N is bonded to 1 Ta of the surface; 1 of its C is bonded to 1 Ta of the surface; 2 of its H are each bonded to 1 Ta of the surface.", "bonds_to_the_surface": {"adsorbate C (which had bonds to 2 C and 1 H) to surface Ta": {"ang": [2.32, 2.32, 2.35, 2.35, 2.39, 2.52, 2.52, 2.62, 2.62, 2.8], "bond_index_ICOBI": [0.33, 0.33, 0.31, 0.31, 0.27, 0.23, 0.23, 0.18, 0.18, 0.14]}, "adsorbate N (which had bonds to 1 C and 2 H) to surface Ta": {"ang": [2.31], "bond_index_ICOBI": [0.34]}, "adsorbate C (which had bonds to 2 C and 1 N) to surface Ta": {"ang": [2.49], "bond_index_ICOBI": [0.22]}, "adsorbate H (which had bonds to 1 C) to surface Ta": {"ang": [2.3, 2.3], "bond_index_ICOBI": [0.04, 0.04]}}, "height_of_its_lowest_C_over_the_outermost_Ta_ang": 2.0, "its_most_changed_bonds_free_and_adsorbed_ang": {"C–C": [[1.386, 1.455], [1.386, 1.455], [1.39, 1.43], [1.39, 1.43]], "C–N": [[1.39, 1.426]], "C–H": [[1.084, 1.107], [1.084, 1.106], [1.085, 1.105], [1.082, 1.102]]}, "largest_move_in_the_slab_but_for_H_ang": {"Ta": 0.22}, "shortest_distance_to_its_periodic_images_ang": 6.43}, "parts_of_the_energy_eV": {"straining_the_slab": 0.53, "straining_the_adsorbate": 0.71, "between_its_periodic_images_without_the_slab": 0.01, "joining_the_two_in_those_shapes": -5.16}, "rVV10's_term_within_the_whole_eV": -0.78, "bader_charges_e": {"net_on_the_adsorbate's_atoms": -1.3, "at_its_closest_bonds_before_and_after": {"adsorbate N (which had bonds to 1 C and 2 H)": [-1.15, -1.21], "adsorbate C (which had bonds to 2 C and 1 N)": [0.42, 0.26], "adsorbate H (which had bonds to 1 C)": [0.01, 0.04], "adsorbate C (which had bonds to 2 C and 1 H)": [-0.01, -0.3]}}, "dipole_of_the_free_adsorbate_debye": 1.7, "work_function_clean_and_covered_eV": [4.98, 3.69], "d_band_centre_of_the_clean_site_from_the_fermi_level_eV": {"Ta": 1.24}, "other_relaxed_structures": [{"binding": "4 of its C are each bonded to 2 Ta of the surface; 2 of its C are each bonded to 1 Ta of the surface; its N is bonded to 1 Ta of the surface; 1 of its H is bonded to 1 Ta of the surface.", "closest_bonds": ["adsorbate C (which had bonds to 2 C and 1 H) to surface Ta, 2.24 Å", "adsorbate C (which had bonds to 2 C and 1 H) to surface Ta, 2.31 Å"], "energy_from_the_same_zero_eV": -3.76}, {"binding": "3 of its C are each bonded to 1 Ta of the surface; 2 of its C are each bonded to 3 Ta of the surface.", "closest_bonds": ["adsorbate C (which had bonds to 2 C and 1 H) to surface Ta, 2.12 Å", "adsorbate C (which had bonds to 2 C and 1 H) to surface Ta, 2.23 Å"], "energy_from_the_same_zero_eV": -3.15}], "structure": {"about": "In Å, from the slab's nearest atom, with z along the outward normal.", "cell_ang": [[11.41, 0.0, 0.0], [-3.803, 10.757, 0.0], [0.0, 0.0, 28.0]], "adsorbate": ["N -0.58 -5.06 2.35", "C 0.25 -3.90 2.26", "C 1.65 -4.05 2.08", "C 2.49 -2.87 2.02", "C 1.90 -1.57 2.09", "C 0.48 -1.44 2.02", "C -0.36 -2.63 2.08", "H -1.47 -4.87 2.79", "H -0.12 -5.84 2.80", "H 2.14 -5.02 2.29", "H 3.57 -2.99 2.25", "H 2.53 -0.68 2.28", "H 0.01 -0.46 2.25", "H -1.43 -2.48 2.29"], "nearest_atoms_of_the_slab": ["Ta 0.00 0.00 0.00", "Ta 4.01 -2.83 0.00", "Ta -0.94 -5.57 0.12", "Ta 1.05 -2.76 0.20", "Ta 2.09 -5.56 -0.02", "Ta -1.93 -2.72 -0.02", "Ta 2.96 -0.06 -0.01", "Ta -3.69 -5.47 -0.03", "Ta -2.85 -0.04 0.00", "Ta 0.08 -8.13 -0.03", "Ta 4.92 -5.54 0.00"]}}, "as_the_other_functionals_relaxed_it": {"rev-vdW-DF2": {"lattice_longer_by_percent": 0.2, "binding": "5 of its C are each bonded to 2 Ta of the surface; its N is bonded to 1 Ta of the surface; 1 of its C is bonded to 1 Ta of the surface.", "bond_from_its_C_to_Ta_ang": 2.33}, "vdW-DF2": {"lattice_longer_by_percent": 2.7, "binding": "4 of its C are each bonded to 2 Ta of the surface; its N is bonded to 1 Ta of the surface; 2 of its C are each bonded to 1 Ta of the surface.", "bond_from_its_C_to_Ta_ang": 2.43}}, "orbital_levels_from_the_vacuum_eV": {"about": "An empty level within 1.2 eV of the vacuum is left out.", "r²SCAN+rVV10": {"free_adsorbate": {"highest_filled": -5.13}}}, "runs_below": "They are those on the slab with its adsorbate, and any that ran out of memory. The references' had like inputs, and are left out with their warnings. The first steps were stopped after six on purpose, which our DFT code can call a failure.", "run_times": ["relaxations with a learned potential, and not DFT (78 atoms): 28 s on one shared H100.", "search for poses with the learned potential PET-MAD-S 1.6.0 and D3 (78 atoms): 651 s on 16 vCPUs (AMD EPYC).", "run in our DFT code that needed more memory, 11 runs: 179 to 841 s each on 8 vCPUs (AMD EPYC).", "r²SCAN+rVV10 first steps from several poses in our DFT code, 3 runs (78 atoms): 1,019 to 1,958 s each on 16 vCPUs (AMD EPYC).", "r²SCAN+rVV10 relaxation in our DFT code, 3 runs (78 atoms): 404 to 611 s each on 16 vCPUs (AMD EPYC).", "r²SCAN+rVV10 single point in our DFT code, 3 runs (78 atoms): 554 to 1,039 s each on 16 vCPUs (AMD EPYC).", "rev-vdW-DF2 relaxation in our DFT code (78 atoms): 497 s on 16 vCPUs (AMD EPYC).", "rev-vdW-DF2 single point in our DFT code (78 atoms): 176 s on 16 vCPUs (AMD EPYC).", "vdW-DF2 relaxation in our DFT code (78 atoms): 850 s on 16 vCPUs (AMD EPYC).", "vdW-DF2 single point in our DFT code (78 atoms): 227 s on 16 vCPUs (AMD EPYC)."]}